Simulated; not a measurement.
{"formula": "Ba5Au", "space_group": "Cm", "property": "electric field gradients and quadrupole couplings", "method": {"name": "r²SCAN", "program": "dft", "known_error": "These runs use the DFT code's usual PAW data, as the ground state did."}, "notes": ["The gradients are for atoms at rest. Vzz is the tensor's principal value of largest size. A coupling is the size of eQVzz/h, for the isotope's tabulated quadrupole moment Q (Stone, IAEA, INDC(NDS)-0833, 2021). A site's number counts its element's sites in the structure's order.", "Spin–orbit coupling is left out, which can move the gradients at and beside Au. In our tests it moved some heavy elements' by next to nothing, and Bi's in Bi₂Se₃ by over half.", "The gradients are those of the magnetic state, whose order, uneven filling of the orbitals or slight distortion can give a site a gradient or an asymmetry that the structure's symmetry forbids. Where it makes a site's atoms differ, the largest is given. An NQR line leaves out the hyperfine field of that order, which would split it.", "The remaining notes are on the crystal's structure and ground state.", "r²SCAN can give a metal moments that are too large, or that the real one lacks, and can choose the wrong order."], "caution": "The crystal's structure or ground state is in some doubt; see the notes after the results.", "structure": {"cell": {"a": 15.014, "b": 4.275, "c": 11.261, "beta": 106.94}, "sites": [["Ba", "2a", 0, 0, 0], ["Ba", "2a", 0.095, 0, 0.4112], ["Ba", "2a", 0.3005, 0, 0.2062], ["Ba", "2a", 0.3942, 0, 0.6087], ["Ba", "2a", 0.7003, 0, 0.8001], ["Au", "2a", 0.7632, 0, 0.4122]], "relaxed_in": "r²SCAN", "starting_structure": "a calculated one from the Alexandria database"}, "values": {"sites": {"Ba1": {"Vzz_1e21_V_per_m2": 4.85, "asymmetry": 0.78, "isotope": "137Ba", "quadrupole_coupling_size_MHz": 27.7, "highest_NQR_line_MHz": 15.2}, "Ba2": {"Vzz_1e21_V_per_m2": -4.84, "asymmetry": 0.29, "isotope": "137Ba", "quadrupole_coupling_size_MHz": 27.6, "highest_NQR_line_MHz": 14.0}, "Ba3": {"Vzz_1e21_V_per_m2": -4.41, "asymmetry": 0.14, "isotope": "137Ba", "quadrupole_coupling_size_MHz": 25.2, "highest_NQR_line_MHz": 12.6}, "Ba4": {"Vzz_1e21_V_per_m2": -3.16, "asymmetry": 0.29, "isotope": "137Ba", "quadrupole_coupling_size_MHz": 18.0, "highest_NQR_line_MHz": 9.14}, "Ba5": {"Vzz_1e21_V_per_m2": 6.34, "asymmetry": 0.53, "isotope": "137Ba", "quadrupole_coupling_size_MHz": 36.2, "highest_NQR_line_MHz": 18.9}, "Au": {"Vzz_1e21_V_per_m2": 16.5, "asymmetry": 0.27, "Vzz_axis": "along b", "isotope": "197Au", "quadrupole_coupling_size_MHz": 218, "highest_NQR_line_MHz": 110}}}, "ground_state": {"method": "r²SCAN", "program": "dft", "energy_above_hull_meV_per_atom": null, "magnetic_order": "ferromagnetic"}, "notes_on_the_results": {"notes": ["The gradient at Au is less sure than the known error says. Those of linear gold(I) were 11 to 38% too small, and those of square-planar gold(III) up to 1.9 mm/s off, most of all where the measured one is near zero.", "At Ba1, Ba2, Ba3, Ba4 and Ba5, a coarser mesh of k-points may change the gradient by up to a quarter, or by 0.04 × 10²¹ V/m² where it is small.", "The remaining notes are on the crystal's structure and ground state.", "The crystal's relaxation moved far from the starting structure.", "We don't give the energy above the hull, which is in doubt."]}, "run_times": {"this_property": ["r²SCAN single point with electric field gradients (6 atoms, 1,440 k-points, spin-polarised): 5.0 min on 16 vCPUs (Intel Xeon).", "r²SCAN single point with electric field gradients on a coarser k-mesh as a check (6 atoms, 640 k-points, spin-polarised): 6.4 min on 16 vCPUs (Intel Xeon).", "Together these used 3.0 vCPU-hours."]}}